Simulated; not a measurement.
{"formula": "Zn4OS3", "space_group": "P-43m", "property": "effective masses", "method": {"name": "r²SCAN without spin–orbit coupling or phonons, as the bare bands' conductivity masses, averaged over each edge's carriers at 300 K", "program": "The DFT code and BoltzTraP2 26.3.1", "known_error": "In our tests against HSE06 with spin–orbit coupling, r²SCAN's mean masses were 8% off for the electrons of 12 semiconductors and 13% off for the holes of nine, which were mostly too light."}, "notes": ["The distance to the next band is the least at one k-point, among the states within 0.1 eV of the edge.", "The remaining notes are on the crystal's structure and ground state.", "The gap of an oxide of Zn, Cd, In or tetravalent Sn in r²SCAN is often half the real one."], "structure": {"cell": {"a": 5.178}, "sites": [["Zn", "4e", 0.2276, 0.2276, 0.2276], ["O", "1a", 0, 0, 0], ["S", "3c", 0, 0.5, 0.5]], "relaxed_in": "r²SCAN", "starting_structure": "a calculated one from the Open Quantum Materials Database"}, "values": {"electron_mass_mₑ": 0.21, "electron_density_of_states_mass_mₑ": 0.2, "effective_density_of_conduction_states_at_300_K_per_cm3": 2.3e+18, "conduction_bottom_at": "Γ", "distance_to_the_next_conduction_band_eV": 2.11, "hole_mass_mₑ": 0.95, "hole_density_of_states_mass_mₑ": 2.7, "effective_density_of_valence_states_at_300_K_per_cm3": 1.1e+20, "valence_top_at": "Γ", "distance_to_the_next_valence_band_eV": 0.0}, "ground_state": {"method": "r²SCAN", "program": "dft", "energy_above_hull_meV_per_atom": 79, "magnetic_order": "none"}, "notes_on_the_results": {"notes": ["Three bands meet at the valence top."]}, "run_times": {"this_property": ["r²SCAN single point with band energies, 3 runs (8 atoms, 5×5×5 k-mesh): from 5 s (bands at 28 k-points) to 12 s (bands at 125 k-points) on 4 vCPUs (AMD EPYC), summing to 28 s.", "r²SCAN single point with band energies, 3 runs (8 atoms, 5×5×5 k-mesh): from 8 s (bands at 245 k-points) to 8 s (bands at 320 k-points) on 16 vCPUs (AMD EPYC), summing to 24 s.", "BoltzTraP2, band interpolation and Boltzmann transport (8 atoms, 4 bands, 495 irreducible k-points): 15 s on 4 vCPUs (Intel Xeon).", "Together these used 9.3 vCPU-minutes."]}}